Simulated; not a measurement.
{"formula": "LaCu11Ga", "space_group": "C2/m", "property": "Bader charges", "method": {"name": "r²SCAN, with Bader's analysis of the density", "program": "our DFT code", "known_error": "In our tests on over 100 crystals, our DFT code's and VASP's mean charges of an element differed by 0.01 e in the median, and by about 0.3 e at most, in perchlorates, where our DFT code's match a calculation with all the electrons."}, "notes": ["Sites are numbered by element in the order of the structure's list, and are given only where an element's atoms differ by 0.05 e or more.", "A Bader charge is not an oxidation state: in a salt it's usually smaller, and in an alloy it also counts how the atoms share the space.", "Our own script averages the atoms' charges, and gives any maximum of the density on a bond between two like atoms of a non-metal or metalloid to those atoms.", "Electrons between the atoms, as in an electride, count as an atom's unless the density has a maximum there."], "structure": {"cell": {"a": 4.821, "b": 11.917, "c": 6.573, "beta": 110.44}, "sites": [["La", "2a", 0, 0, 0], ["Cu", "2c", 0, 0, 0.5], ["Cu", "4e", 0.25, 0.25, 0], ["Cu", "8j", 0.1121, 0.3827, 0.2318], ["Cu", "8j", 0.1631, 0.1809, 0.3545], ["Ga", "2d", 0, 0.5, 0.5]], "relaxed_in": "r²SCAN", "starting_structure": "a calculated one from the Alexandria database"}, "values": {"mean_charges_e": {"La": 1.53, "Cu": -0.14, "Ga": 0.04}, "charges_of_unlike_sites_e": {"Cu1": -0.22, "Cu2": -0.16, "Cu3": -0.2, "Cu4": -0.05}, "mean_basin_volumes_Å3": {"La": 19.9, "Cu": 13.0, "Ga": 13.6}}, "ground_state": {"method": "r²SCAN", "program": "our DFT code", "energy_above_hull_meV_per_atom": 41, "magnetic_order": "none"}, "run_times": {"this_property": ["Our DFT code, r²SCAN single point with Bader charges (13 atoms, 600 k-points): 40 s on 16 vCPUs (AMD EPYC)."]}}